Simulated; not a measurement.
{"formula": "CuU3O10", "space_group": "P-1", "property": "magnetic ordering temperature, exchange couplings and magnons", "method": {"name": "r²SCAN+U (U = 3 eV on Cu) fit to collinear orders' energies, with a classical Monte Carlo", "program": "The DFT code and UppASD 6.0.2", "known_error": "Our tests had too few crystals with such spins to give its error."}, "notes": ["The couplings are from the energies of collinear orders, with the relaxed crystal held. 14 runs were made, in cells of up to 28 atoms. The k-meshes have 24 to 32 points.", "They are fitted to E = −Σ J e·e over pairs of unit vectors, so a positive J favours parallel spins. There are 7 couplings, out to 9.2 Å, which take in those of longer bonds. They have as many terms as there are energies, so nothing tests the fit.", "The magnons are from linear spin-wave theory without anisotropy.", "Without a U, this fit gave KCuF₃ five times its measured temperature, so with spins on Cu its temperatures may be far too high.", "The Curie–Weiss temperature is much rougher than an ordering temperature, and can have the wrong sign where couplings compete.", "A coupling's neighbours are the number of such pairs that an atom of its first site has, on average.", "With the same couplings, quantum spins S would have mean-field and Curie–Weiss temperatures (S + 1)/S times as large as these classical ones.", "With a U the couplings and magnons may still be too strong. Classical spins order too low, which can hide that in the temperature.", "The values leave out spin–orbit coupling.", "The remaining notes are on the crystal's structure and ground state.", "In our tests on ten oxides and oxychlorides of divalent Cu, the gap in r²SCAN with a U missed measured ones by 0.4 eV on average, and was from 1.0 too narrow to 0.4 too wide.", "With spin–orbit coupling a gap in r²SCAN+U is usually too narrow, so it needn't be nearer the real one than the gap without.", "r²SCAN+U can choose the wrong magnetic order, or give one to a crystal that really has none."], "caution": "Some of these results are doubtful; see the notes after them.", "values": {"neel_temperature_K": 9.3, "mean_field_temperature_K": 19, "curie_weiss_temperature_K": 7.2, "model_keeps_the_order": true, "magnon_bandwidth_meV": 16, "fastest_magnon_speed_km_per_s": 5.2, "slowest_magnon_speed_km_per_s": 0.32, "mean_spins_with_what_they_induce_μB": {"Cu": 1.0}, "chief_couplings": [{"pair": "Cu–Cu", "distance_Å": 5.61, "neighbours": 2, "spins": "parallel", "J_meV": -0.01}, {"pair": "Cu–Cu", "distance_Å": 5.63, "neighbours": 2, "spins": "opposed", "J_meV": -0.02}, {"pair": "Cu–Cu", "distance_Å": 6.5, "neighbours": 2, "spins": "opposed", "J_meV": -0.71}, {"pair": "Cu–Cu", "distance_Å": 7.6, "neighbours": 2, "spins": "parallel", "J_meV": 1.68}, {"pair": "Cu–Cu", "distance_Å": 7.75, "neighbours": 2, "spins": "parallel", "J_meV": 0.0}, {"pair": "Cu–Cu", "distance_Å": 7.84, "neighbours": 2, "spins": "opposed", "J_meV": -0.02}, {"pair": "Cu–Cu", "distance_Å": 9.2, "neighbours": 2, "spins": "opposed", "J_meV": 0.0}]}, "structure": {"cell": {"a": 5.609, "b": 5.625, "c": 7.596, "alpha": 70.97, "beta": 70, "gamma": 70.7}, "sites": [["Cu", "1a", 0, 0, 0], ["U", "1b", 0, 0, 0.5], ["U", "2i", 0.4553, 0.5437, 0.7699], ["O", "2i", 0.0832, 0.9265, 0.7479], ["O", "2i", 0.2392, 0.3293, 0.8616], ["O", "2i", 0.2911, 0.6875, 0.4681], ["O", "2i", 0.3136, 0.2356, 0.352], ["O", "2i", 0.3073, 0.7011, 0.0356]], "relaxed_in": "r²SCAN+U (U = 3 eV on Cu)", "starting_structure": "a calculated one from the Materials Project"}, "ground_state": {"method": "r²SCAN+U", "program": "dft", "energy_above_hull_meV_per_atom": 0, "magnetic_order": "antiferromagnetic"}, "notes_on_the_results": {"notes": ["All of one atom's couplings add up to: Cu +4.84 meV. In such a sum each counts as positive where it favours this order. In the model, parallel spins lie 1.5 meV per spin above this order, with the structure held.", "In the model this order is stable against every small turn, so no spiral, canting or other order lies lower.", "In one direction its order has next to no stiffness, since its layers or chains are hardly coupled or since couplings cancel, and a lone layer or chain of such spins never quite orders. So the Monte Carlo's figure is only an estimate: the temperature at which the order spreads across the finite sample that was simulated, or across one of its layers. Whether and where the real crystal orders would depend on its anisotropy and on quantum fluctuations, which are left out."]}, "run_times": {"this_property": ["r²SCAN+U single point, 14 runs (28 atoms, spin-polarised): from 33 s (24 k-points) to 60 s (32 k-points) on 16 vCPUs (AMD EPYC), summing to 11 min.", "UppASD, classical Heisenberg Monte Carlo temperature scan with the model's ground state and spin waves (2 spins and 14 couplings per cell, supercells of some thousands of spins): 16 s on 16 vCPUs (Intel Xeon).", "Together these used 2.9 vCPU-hours."]}}